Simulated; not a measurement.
{"formula": "YbSnF6", "space_group": "R-3", "property": "electric field gradients and quadrupole couplings", "method": {"name": "r²SCAN", "program": "dft", "known_error": "In our tests on 74 crystals, none a known magnet or with a U, 83 quadrupole couplings lay typically 10% from the measured ones, but small ones can be far off, and in four salts with nearly degenerate d orbitals Fe's Mössbauer splittings were mostly 1.6 to 3 times too large."}, "notes": ["The gradients are for atoms at rest. Vzz is the tensor's principal value of largest size.", "Spin–orbit coupling is left out, which can move the gradients at and beside Yb and Sn. In our tests it moved some heavy elements' by next to nothing, and Bi's in Bi₂Se₃ by over half.", "The gradients are those of the magnetic state, whose order, uneven filling of the orbitals or slight distortion can give a site a gradient or an asymmetry that the structure's symmetry forbids. Where it makes a site's atoms differ, the largest is given.", "The remaining notes are on the crystal's structure and ground state.", "r²SCAN binds trivalent Yb too weakly, by about 0.6 eV for each Yb atom beyond its usual error, and divalent YbCl₂ by 0.4, in our tests against measurement.", "r²SCAN can give a metal moments that are too large, or that the real one lacks, and can choose the wrong order."], "caution": "Some of these results are doubtful; see the notes after them.", "values": {"sites": {"Yb": {"Vzz_1e21_V_per_m2": null}, "Sn": {"Vzz_1e21_V_per_m2": -0.21, "asymmetry": 0.03}, "F": {"Vzz_1e21_V_per_m2": 11.6, "asymmetry": 0.04, "Vzz_axis": "towards a neighbouring Sn"}}}, "structure": {"cell": {"a": 5.862, "c": 14.728}, "sites": [["Yb", "3a", 0, 0, 0], ["Sn", "3b", 0, 0, 0.5], ["F", "18f", 0.0195, 0.4398, 0.2459]], "relaxed_in": "r²SCAN", "starting_structure": "a guess, made by putting other elements into another crystal's structure, and relaxing or resizing it with learned potentials"}, "ground_state": {"method": "r²SCAN", "program": "dft", "energy_above_hull_meV_per_atom": 113, "magnetic_order": "antiferromagnetic", "kind_of_order_is_decided_in_this_method": false}, "notes_on_the_results": {"notes": ["In 10²¹ V/m², Vzz comes out as +1.01 (asymmetry 0.62) at Yb. That isn't given as a value, since the f shell may be partly filled, and this calculation can't be relied on for which of its orbitals are filled.", "Among the atoms of F, Vzz lies along 3 different directions.", "By Löwdin's projections, F's p orbital along the axis of Vzz holds 1.77 electrons, and the two across it 1.93 each on average. These counts move charge from anions to cations, so they compare only between sites with like neighbours, and to about 0.03 electron. In our tests an imbalance of under 0.2 electron followed the gradient poorly.", "At Sn, a coarser mesh of k-points may change the gradient by up to a quarter, or by 0.04 × 10²¹ V/m² where it is small.", "The remaining notes are on the crystal's structure and ground state.", "The magnetic order is undecided, since the lowest states are too close to rank with confidence.", "r²SCAN puts ytterbium's filled 4f states too high, which often closes a gap. In that functional the crystal's electrons nearly fill whole bands, so the real one may well be a semiconductor.", "Spin–orbit coupling takes the ground state's density of states at the Fermi level from 0.47 to 0.58 per eV per atom.", "Spin–orbit coupling takes the ground state's largest spin moment from 0.28 to 0.17 μB.", "Its moment on Yb probably comes from its 4f states lying too high, since divalent Yb has none."]}, "run_times": {"this_property": ["r²SCAN single point with electric field gradients, 2 runs (16 atoms, spin-polarised): 14 min (360 k-points) and 18 min (770 k-points) on 32 vCPUs (Intel Xeon).", "r²SCAN single point (16 atoms, 392 k-points, spin-polarised): 8.6 min on 16 vCPUs (Intel Xeon).", "Together these used 19 vCPU-hours."]}}